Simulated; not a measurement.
{"property": "formation energy and charge levels of a defect in a 2D semiconductor or insulator", "host": "monolayer MoS₂ (2H)", "formula": "MoS2", "defect": "Ca on a site of Mo", "symbol": "Ca_Mo", "series": ["Atoms on a site of Mo, in monolayer MoS₂, with what is put in changing", "Monolayers with Ca on the site of a cation, with the host changing"], "method": "Plane-wave PAW DFT in our DFT code, on a free-standing monolayer that repeats only in its plane, with no symmetry and no vibrations. r²SCAN+rVV10 made 66 rough relaxations in a cell of 48 sites at one k-point, from different sites, remade bonds, random moves and net spins, and from the lowest neutral shapes among 120 relaxations in the learned potential PET-MAD and in another. r²SCAN+rVV10 relaxed the lowest few at each charge in the main cell of 108 sites at Γ, and HSE06, which has no dispersion here, relaxed the lowest few of those, and each charge's shape at the next. r²SCAN+rVV10 also tried HSE06's lowest. rev-vdW-DF2 relaxed only r²SCAN+rVV10's lowest, or failing that HSE06's. Each of these three functionals has its own lattice, which is held. Forces were brought under 0.025 eV/Å. The charges from −2 to +2 were tried. The screened hybrid is a single point on HSE06's structure. It is r²SCAN with a share of exact exchange that follows the sheet's calculated screening, from 6% at short range to 100% at long range. Spin–orbit coupling is only in the values that name it, which are single points with any moment along the normal. Each listed charge's lowest state in the main cell was tested by our DFT code's search for lower electronic states. A charged cell is corrected to a lone defect by our own form of the dielectric-slab correction (after Komsa and others, Phys. Rev. X 4, 031044), with r²SCAN+rVV10's static polarisabilities and the far atoms' potentials.", "lab_check_and_known_error": "This kind missed its lab check for levels, sites and ionisation energies, and passed it for the type of doping. The levels were measured by tunnelling in Mo and W dichalcogenides on substrates, while these sheets are free, and are themselves uncertain by 0.1 to 0.35 eV. With spin–orbit shifts added, HSE06's one-electron levels missed 21 measured depths by 0.30 eV on average (14% of the gap, against a mark of 10%), mostly by being shallower, and ordered 87% of clearly different pairs rightly. Its charge transition levels missed 12 by 0.29 eV (15%), the screened hybrid's by 0.27 (14%), and both ordered only 55% rightly. HSE06 had the measured type of doping in 24 of 26 cases, and the site, shape or spin in 10 of 14, some of them measured on thicker crystals, and two hosts' ionisation energies missed by 3% on average. Before doubtful measurements were set aside those were 25 of 29, 10 of 15 and, for three hosts, 6%. No formation energy was checked against a measurement. In r²SCAN+rVV10, and mostly in Mo and W dichalcogenides, a cell about twice as large moved formation energies and levels by 0.02 eV on average (under 1% of the mean energy or gap), though a shallow carrier's can move by 0.2. In that functional VASP repeated 49 formation energies to 0.02 eV on average (0.7% of their mean size), and 99 levels to under 0.01 eV (0.3% of the gap). In 59 cases from across this kind, a search with three times the starts found an HSE06 state that was over 0.1 eV lower (4% of a typical gap) at 10 of 195 charges, by up to 0.85 eV, though at none in a Mo or W dichalcogenide.", "definitions": "A defect counts as named while its guests stay near their sites and no other atom leaves its own by most of a bond. Other defects of the same atoms, such as swaps, weren't searched in full. Charge transition levels are thermodynamic, between the lowest shapes and spins found at each charge, and include the weakly screened energy of charging a sheet in vacuum. Of the band gaps, only the screened hybrid's and G₀W₀'s have that energy too, so a level just beyond another method's edge (a negative depth) can be inside a free sheet's gap. The screened hybrid's depths can be a few tenths of an eV too large, as its gap is mostly wider than G₀W₀'s and lacks spin–orbit coupling. A substrate or a dielectric would narrow the gap, and make donors and acceptors shallower. A carrier spreads over the cell if its mean weight on the outer half of the atoms is over 60% of that on all. A charge that is only such a carrier isn't counted, and a method that doesn't hold a charge has no value for its levels. A defect that is positive at mid-gap acts as a donor, and one that is negative as an acceptor, while a neutral one may still be a deep trap. There two charges are given where a level lies within 0.1 eV, and a neutral defect's spread carrier counts as given up. The screening length is 2π times the in-plane polarisability. One-electron levels are Kohn–Sham eigenvalues above that method's valence band, aligned by the far atoms with no charge correction. They're among the ten bands on either side of the last filled one, less those that spread over the cell. Without spin or spin–orbit coupling each holds two electrons. HSE06's solid reservoirs have r²SCAN+rVV10's cells, which are scaled to its own minimum unless they hold layers, chains or molecules. In a limit that is rich in one of the host's elements, the monolayer sets the other's, and no further compound is considered. A method in which the monolayer is unstable against its elements has no such limits. Heights count from the bent sheet, and nearest atoms are in Å from the defect's middle, with z along the normal. Moments are Hirshfeld's. A small v is a vacancy.", "notes": ["Ca_Mo(0) has another spin within 0.05 eV in HSE06, so its spin is undecided.", "Ca_Mo(-2) has opposed moments in HSE06, which favours them, so it may be a broken-symmetry stand-in for the true spin state. Its largest moment is 0.3 μB there, and 0.0 in r²SCAN+rVV10.", "In r²SCAN+rVV10 the level to the charge +2 lies well inside the valence band, and isn't listed.", "In HSE06 the charge +1 is stable over less than 0.15 eV, which is within the method's error.", "In HSE06 the charge -2 is stable over less than 0.15 eV, which is within the method's error."], "host_values": {"lattice_constants_Å": {"HSE06": [3.15], "r²SCAN+rVV10": [3.172], "rev-vdW-DF2": [3.17]}, "bonds_in_HSE06_Å": {"Mo–S": [2.39]}, "band_gap_eV": {"HSE06": 2.22, "screened hybrid": 2.75, "r²SCAN+rVV10": 1.77, "rev-vdW-DF2": 1.73, "r²SCAN+rVV10 with spin–orbit coupling": 1.73, "G₀W₀ from r²SCAN, on HSE06's structure": 2.49}, "valence_band_from_the_vacuum_eV": {"HSE06": -6.38, "screened hybrid": -6.66, "r²SCAN+rVV10": -6.16, "rev-vdW-DF2": -6.16, "r²SCAN+rVV10 with spin–orbit coupling": -6.12}, "static_screening_length_in_r²SCAN+rVV10_Å": 42.2, "formation_energy_eV_per_formula_unit": {"HSE06": -2.92, "r²SCAN+rVV10": -2.78, "rev-vdW-DF2": -2.68}}, "formation_energy_when_neutral_eV": {"from fcc Ca and bcc Mo": {"HSE06": 3.78, "r²SCAN+rVV10": 2.97, "rev-vdW-DF2": 3.0}, "on the two limits": "They are lower bounds, since a guest's own compounds with the host's elements may form first, which can raise them by several eV.", "Mo-rich, with Ca from fcc Ca": {"HSE06": 3.78, "r²SCAN+rVV10": 2.97, "rev-vdW-DF2": 3.0}, "S-rich, with Ca from fcc Ca": {"HSE06": 0.85, "r²SCAN+rVV10": 0.19, "rev-vdW-DF2": 0.32}}, "charge_with_the_Fermi_level_at_mid_gap": {"HSE06": "0 or -1", "screened hybrid": "0 or -1", "r²SCAN+rVV10": "0 or -1", "rev-vdW-DF2": "0 or -1"}, "charges_stable_within_the_gap": {"HSE06": [1, 0, -1, -2], "screened hybrid": [1, 0, -1, -2]}, "charge_transition_levels": [{"transition": "(+1/0)", "from_the_vacuum_eV": {"HSE06": -6.32, "screened hybrid": -6.32, "r²SCAN+rVV10": -6.29, "rev-vdW-DF2": -6.26, "r²SCAN+rVV10 with spin–orbit coupling": -6.28}, "above_the_valence_band_eV": {"HSE06": 0.05, "screened hybrid": 0.34, "r²SCAN+rVV10": -0.13, "rev-vdW-DF2": -0.1, "r²SCAN+rVV10 with spin–orbit coupling": -0.15}, "below_the_conduction_band_eV": {"HSE06": 2.17, "screened hybrid": 2.42, "r²SCAN+rVV10": 1.9, "rev-vdW-DF2": 1.83, "r²SCAN+rVV10 with spin–orbit coupling": 1.88}}, {"transition": "(0/-1)", "from_the_vacuum_eV": {"HSE06": -5.31, "screened hybrid": -5.32, "r²SCAN+rVV10": -5.3, "rev-vdW-DF2": -5.35, "r²SCAN+rVV10 with spin–orbit coupling": -5.3}, "above_the_valence_band_eV": {"HSE06": 1.06, "screened hybrid": 1.34, "r²SCAN+rVV10": 0.86, "rev-vdW-DF2": 0.81, "r²SCAN+rVV10 with spin–orbit coupling": 0.82}, "below_the_conduction_band_eV": {"HSE06": 1.16, "screened hybrid": 1.41, "r²SCAN+rVV10": 0.91, "rev-vdW-DF2": 0.92, "r²SCAN+rVV10 with spin–orbit coupling": 0.91}}, {"transition": "(-1/-2)", "from_the_vacuum_eV": {"HSE06": -4.3, "screened hybrid": -4.32, "r²SCAN+rVV10": -4.37, "rev-vdW-DF2": -4.45, "r²SCAN+rVV10 with spin–orbit coupling": -4.37}, "above_the_valence_band_eV": {"HSE06": 2.08, "screened hybrid": 2.34, "r²SCAN+rVV10": 1.79, "rev-vdW-DF2": 1.71, "r²SCAN+rVV10 with spin–orbit coupling": 1.76}, "below_the_conduction_band_eV": {"HSE06": 0.14, "screened hybrid": 0.41, "r²SCAN+rVV10": -0.02, "rev-vdW-DF2": 0.01, "r²SCAN+rVV10 with spin–orbit coupling": -0.03}}], "agreement_of_the_methods": "HSE06, r²SCAN+rVV10 and rev-vdW-DF2 agree on the sign of the formation energy from the elements, and span 0.81 eV, or 21% of the largest. HSE06, screened hybrid, r²SCAN+rVV10 and rev-vdW-DF2 agree on its charge at mid-gap, though a level lies close to there. From the vacuum, the 4 functionals' (+1/0) levels span 0.06 eV, or 3% of HSE06's gap. From the vacuum, the 4 functionals' (0/-1) levels span 0.05 eV, or 2% of HSE06's gap. From the vacuum, the 4 functionals' (-1/-2) levels span 0.15 eV, or 7% of HSE06's gap.", "states": [{"charge": 1, "method": "HSE06", "net_spin_μB": 1, "structure": "One Ca lies on a site of Mo, with 6 S at 2.63 (×4) and 2.65 (×2) Å and 6 Mo at 3.27 (×2), 3.29 (×2) and 3.31 (×2) Å.", "largest_moments_μB": ["Mo 0.32", "Mo 0.31", "Mo 0.11", "Mo 0.10", "Ca 0.05"], "Bader_charges_e": ["Ca +1.37"], "one_electron_levels_in_the_gap_eV": {"HSE06": ["0.08: up, filled, 69% on Mo, 29% on S", "0.61: up, empty, 63% on Mo, 33% on S", "1.07: up, empty, 53% on Mo, 42% on S, 5% on Ca", "1.92: up, empty, 73% on Mo, 26% on S", "0.69: down, empty, 64% on Mo, 32% on S", "0.83: down, empty, 65% on Mo, 30% on S, 5% on Ca", "1.38: down, empty, 56% on Mo, 39% on S, 5% on Ca", "2.20: down, empty, 76% on Mo, 23% on S"], "r²SCAN+rVV10 with spin–orbit coupling": ["0.04: filled", "0.23: empty", "0.30: empty", "0.40: empty", "0.63: empty", "0.86: empty", "1.45: empty", "1.67: empty"]}, "charge_correction_eV": 0.72, "nearest_atoms": ["Ca 0.00 0.00 0.00", "S -0.01 2.09 1.59", "S -0.01 2.09 -1.59", "S 1.81 -1.06 -1.59", "S 1.81 -1.06 1.59", "S -1.84 -1.06 1.59", "S -1.84 -1.06 -1.59", "Mo 1.60 2.86 0.00", "Mo 3.27 -0.05 0.00", "Mo -1.56 2.89 0.00", "Mo 1.73 -2.80 0.00", "Mo -3.31 -0.09 0.00", "Mo -1.73 -2.82 0.00"]}, {"charge": 0, "method": "HSE06", "net_spin_μB": 2, "structure": "One Ca lies on a site of Mo, with 6 S at 2.63 Å and 6 Mo at 3.28 Å.", "largest_moments_μB": ["Mo 0.29", "Mo 0.29", "Mo 0.28", "Mo 0.28", "Mo 0.28", "Mo 0.28", "Ca 0.10"], "Bader_charges_e": ["Ca +1.36"], "one_electron_levels_in_the_gap_eV": {"HSE06": ["0.22 (×2): up, filled, 66% on Mo, 31% on S", "0.99: up, empty, 51% on Mo, 44% on S, 5% on Ca", "1.88: up, empty, 73% on Mo, 27% on S", "1.04 (×2): down, empty, 65% on Mo, 30% on S, 5% on Ca", "1.61: down, empty, 56% on Mo, 39% on S, 5% on Ca"], "r²SCAN+rVV10 with spin–orbit coupling": ["0.10: filled", "0.19: filled", "0.52: empty", "0.58: empty", "0.65: empty", "1.05: empty", "1.47: empty"]}, "nearest_atoms": ["Ca 0.00 0.00 0.00", "S 0.00 2.10 -1.59", "S -1.82 -1.05 -1.59", "S 1.82 -1.05 1.59", "S 0.00 2.10 1.59", "S 1.82 -1.05 -1.59", "S -1.82 -1.05 1.59", "Mo 1.70 -2.80 0.00", "Mo -1.58 2.88 0.00", "Mo 3.28 -0.07 0.00", "Mo 1.58 2.88 0.00", "Mo -3.28 -0.08 0.00", "Mo -1.71 -2.80 0.00"], "next_states_found": [{"higher_by_eV": {"HSE06": 0.03}, "net_spin_μB": 0, "structure": "One Ca lies on a site of Mo, with 6 S at 2.62 (×4) and 2.64 (×2) Å and 6 Mo at 3.26 (×2) and 3.29 (×4) Å. Its moments are opposed (a broken-symmetry state), so this isn't a true gap between multiplets."}]}, {"charge": -1, "method": "HSE06", "net_spin_μB": 1, "structure": "One Ca lies on a site of Mo, with 6 S at 2.62 Å and 6 Mo at 3.27 (×4) and 3.28 (×2) Å.", "largest_moments_μB": ["Mo 0.35", "Mo 0.34", "Mo 0.34", "Mo 0.34", "Mo -0.28", "Mo -0.28"], "Bader_charges_e": ["Ca +1.35"], "one_electron_levels_in_the_gap_eV": {"HSE06": ["0.33: up, filled, 62% on Mo, 35% on S", "0.48: up, filled, 60% on Mo, 35% on S", "1.43: up, empty, 57% on Mo, 38% on S, 5% on Ca", "2.13: up, empty, 73% on Mo, 27% on S", "0.40: down, filled, 61% on Mo, 35% on S", "1.26: down, empty, 64% on Mo, 31% on S, 5% on Ca", "1.69: down, empty, 57% on Mo, 38% on S, 5% on Ca"], "r²SCAN+rVV10 with spin–orbit coupling": ["0.28: filled", "0.38: filled", "0.42: filled", "0.75: empty", "0.95: empty", "1.14: empty", "1.70: empty"]}, "charge_correction_eV": 0.78, "nearest_atoms": ["Ca 0.00 0.00 0.00", "S -0.02 2.08 1.59", "S -1.82 -1.03 1.59", "S -0.02 2.09 -1.59", "S -1.82 -1.03 -1.59", "S 1.80 -1.04 -1.60", "S 1.80 -1.04 1.60", "Mo -1.61 2.86 0.00", "Mo -3.28 -0.04 0.00", "Mo 1.68 -2.80 0.00", "Mo 3.26 -0.06 0.00", "Mo -1.72 -2.78 0.00", "Mo 1.55 2.88 0.00"], "next_states_found": [{"higher_by_eV": {"HSE06": 0.13}, "net_spin_μB": 3, "structure": "One Ca lies on a site of Mo, with 6 S at 2.63 Å and 6 Mo at 3.27 Å."}]}, {"charge": -2, "method": "HSE06", "net_spin_μB": 0, "structure": "One Ca lies on a site of Mo, with 6 S at 2.62 Å and 6 Mo at 3.26 Å.", "largest_moments_μB": ["Mo -0.31", "Mo 0.30", "Mo -0.21", "Mo 0.16", "Mo 0.16", "Mo -0.10"], "Bader_charges_e": ["Ca +1.34"], "one_electron_levels_in_the_gap_eV": {"HSE06": ["0.62: up, filled, 59% on Mo, 36% on S", "0.75: up, filled, 64% on Mo, 32% on S", "1.62: up, empty, 55% on Mo, 40% on S, 5% on Ca", "0.63: down, filled, 60% on Mo, 36% on S", "0.74: down, filled, 63% on Mo, 33% on S", "1.64: down, empty, 56% on Mo, 40% on S, 5% on Ca"], "r²SCAN+rVV10 with spin–orbit coupling": ["0.59 (×2): filled", "0.66 (×2): filled", "1.16 (×2): empty"]}, "charge_correction_eV": 3.09, "nearest_atoms": ["Ca 0.00 0.00 0.00", "S 0.00 2.08 1.58", "S 0.00 2.08 -1.59", "S -1.80 -1.04 1.59", "S -1.80 -1.04 -1.59", "S 1.80 -1.04 1.59", "S 1.80 -1.04 -1.59", "Mo -1.59 2.85 0.00", "Mo 1.58 2.86 0.00", "Mo -3.26 -0.05 0.00", "Mo -1.69 -2.79 0.00", "Mo 1.69 -2.80 0.00", "Mo 3.27 -0.06 0.00"], "next_states_found": [{"higher_by_eV": {"HSE06": 0.17}, "net_spin_μB": 2, "structure": "One Ca lies on a site of Mo, with 6 S at 2.61 (×5) and 2.63 Å and 6 Mo at 3.26 Å."}]}], "run_times": ["r²SCAN+rVV10 single point in our DFT code (48 atoms): 16 s on 4 vCPUs (AMD EPYC).", "r²SCAN+rVV10 rough relaxations of the search, up to eight in turn, in our DFT code, 17 runs (48 atoms): 44 to 875 s each on 4 vCPUs (AMD EPYC 9755).", "relaxations with a learned potential, and not DFT (48 atoms): 3 s on one shared H100.", "relaxations with the learned potential PET-MAD, and not DFT (48 atoms): 98 s on 16 vCPUs (AMD EPYC).", "r²SCAN+rVV10 single point in our DFT code, 6 runs (108 atoms): 25 to 113 s each on 16 vCPUs (AMD EPYC, AMD EPYC 9755, Intel Xeon 6975P-C).", "r²SCAN+rVV10 relaxation in our DFT code, 8 runs (108 atoms): 67 to 153 s each on 16 vCPUs (AMD EPYC 9755, Intel Xeon 6975P-C).", "HSE06 single point in our DFT code (108 atoms): 13 s on one H200.", "HSE06 relaxation in our DFT code, 10 runs (108 atoms): 12 to 28 s each on one H100.", "HSE06 search for a lower electronic state in our DFT code, 4 runs (108 atoms): 32 to 49 s each on one H100.", "r²SCAN+rVV10 search for a lower electronic state in our DFT code, 5 runs (108 atoms): 310 to 1,198 s each on 16 vCPUs (AMD EPYC 9755, Intel Xeon 6975P-C).", "screened hybrid single point in our DFT code (108 atoms): 22 s on one H200.", "screened hybrid single point with a search for a lower electronic state in our DFT code, 4 runs (108 atoms): 82 to 104 s each on one H100.", "rev-vdW-DF2 single point in our DFT code (108 atoms): 21 s on 16 vCPUs (AMD EPYC).", "rev-vdW-DF2 relaxation with a search for a lower electronic state in our DFT code, 4 runs (108 atoms): 70 to 238 s each on 16 vCPUs (AMD EPYC 9755).", "r²SCAN+rVV10 spin–orbit single point in our DFT code (108 atoms): 10 s on one H200.", "r²SCAN+rVV10 spin–orbit single point with a search for a lower electronic state in our DFT code, 4 runs (108 atoms): 17 to 36 s each on one H100."]}